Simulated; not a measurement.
{"formula": "K2WO2F4", "space_group": "C2/m", "property": "orbital make-up of the electronic states", "method": {"name": "r²SCAN, with Löwdin's projections of the states", "program": "our DFT code", "known_error": "In our tests on 61 crystals, our DFT code and VASP agreed within 0.05 eV on a centre and 1 point on a share nine times in ten, but another choice of orbitals often changes a share by 10 to 60% of itself, and typically moves a centre by 0.1 eV, or by 0.3 for an early metal's d and 0.7 for a metal's p."}, "notes": ["Our DFT code projects the states on free atoms' orbitals, made orthogonal by Löwdin's method, and our own script averages over energy, so counts and shares are approximate.", "A shell's centre is the mean energy of the middle 80% of its filled states, over all its element's atoms, and its marks are the means around their 10% and 90% points. Its count includes its share of the bonds, so a formally empty shell has one too.", "What a shell has below the lowest energy that is counted, as in the 2s bands of N, O and F, is left out, so its count can be short.", "Energies are from the valence-band top, and states are counted down to −12 eV, or −17 for K 3p. A shell may have gaps between its marks, so its centre is a mean and needn't be a level. Weight in a distant band can pull a mark far out, and the centre too.", "The shares of the highest filled and the lowest empty state are means over any states that are degenerate with them. Those within 0.3 eV can differ, since a flatter band nearby can outweigh that state.", "The rest of the states lies in shells that aren't named, such as most elements' outer s, or in no orbital, as between the atoms. Most metals' empty p shells aren't projected on, so their neighbours' counts and shares take in part of that weight.", "These states are calculated without spin–orbit coupling, which would split W 5d.", "The remaining notes are on the crystal's structure and ground state.", "The gap in r²SCAN is typically 20 to 30% too narrow, by our tests."], "structure": {"cell": {"a": 10.247, "b": 5.672, "c": 4.674, "beta": 91.28}, "sites": [["K", "4i", 0.3224, 0, 0.6904], ["W", "2a", 0, 0, 0], ["O", "4i", 0.1515, 0, 0.2072], ["F", "8j", 0.07, 0.2439, 0.7629]], "relaxed_in": "r²SCAN", "starting_structure": "a calculated one, made by putting other elements into a structure from the Materials Project or the Crystallography Open Database and relaxing it with the learned potential PET-OMat"}, "values": {"filled_shells": {"K 3p": {"electrons_per_atom": 6.0, "centre_eV": -11.23, "lower_mark_eV": -11.3, "upper_mark_eV": -11.1}, "W 5d": {"electrons_per_atom": 3.0, "centre_eV": -4.48, "lower_mark_eV": -6.2, "upper_mark_eV": -1.2}, "O 2p": {"electrons_per_atom": 4.9, "centre_eV": -1.04, "lower_mark_eV": -3.7, "upper_mark_eV": -0.1}, "F 2p": {"electrons_per_atom": 5.6, "centre_eV": -4.21, "lower_mark_eV": -6.0, "upper_mark_eV": -2.6}}, "shares_within_0.3_eV_of_the_valence_band_top_percent": {"O 2p": 94, "F 2p": 2, "the rest": 5}, "shares_within_0.3_eV_of_the_conduction_band_bottom_percent": {"W 5d": 73, "F 2p": 24, "the rest": 3}, "shares_of_the_highest_filled_state_percent": {"O 2p": 93, "F 2p": 3, "the rest": 4}, "shares_of_the_lowest_empty_state_percent": {"W 5d": 72, "F 2p": 24, "the rest": 4}}, "ground_state": {"method": "r²SCAN", "program": "our DFT code", "energy_above_hull_meV_per_atom": 119, "magnetic_order": "none"}, "notes_on_the_results": {"notes": ["The highest energy at which K 3p holds most of the states is −11.09 eV, and the next band begins 4.65 eV above that.", "The remaining notes are on the crystal's structure and ground state.", "The crystal lies 119 meV per atom above another structure of this formula, one built by analogy with a form of Na₂WO₂F₄, in space group Pbcn."]}, "run_times": {"this_property": ["Our DFT code, r²SCAN single point with density of states (9 atoms, 150 k-points, 1,452-point k-mesh for the density of states): 21 s on 16 vCPUs (Intel Xeon)."]}}